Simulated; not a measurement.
{"formula": "Sc5Ga", "space_group": "Cm", "property": "altermagnetism and spin splitting", "method": {"name": "r²SCAN", "program": "dft", "known_error": "Its classing of a given order agreed with a second analysis for all 137 antiferromagnets in our tests, so it is as sure as the calculated order and structure."}, "notes": ["The remaining notes are on the crystal's structure and ground state.", "r²SCAN can give a metal moments that are too large, or that the real one lacks, and can choose the wrong order."], "caution": "The crystal's structure or ground state is in some doubt; see the notes after the results.", "structure": {"cell": {"a": 11.614, "b": 3.302, "c": 8.387, "beta": 121.24}, "sites": [["Sc", "2a", 0, 0, 0], ["Sc", "2a", 0.0312, 0, 0.3784], ["Sc", "2a", 0.2655, 0, 0.977], ["Sc", "2a", 0.4674, 0, 0.6661], ["Sc", "2a", 0.7443, 0, 0.3072], ["Ga", "2a", 0.7459, 0, 0.6638]], "relaxed_in": "r²SCAN", "starting_structure": "a calculated one from the Alexandria database"}, "values": {"is_altermagnet": false, "largest_spin_moment_within_a_sphere_μB": 0.38}, "ground_state": {"method": "r²SCAN", "program": "dft", "energy_above_hull_meV_per_atom": 86, "magnetic_order": "antiferromagnetic"}, "notes_on_the_results": {"notes": ["In the calculated order, spins are parallel out to 3.30 Å, and opposed in all of the Sc1–Sc5 pairs at 4.84 Å and in all at 4.97 Å. An element's sites are numbered as they come in the structure. The real crystal's pattern can be another.", "It isn't an altermagnet, since a translation takes one spin's atoms to the other's, which makes the two spins' bands the same at every k-point. None of the orders that were searched is one.", "The remaining notes are on the crystal's structure and ground state.", "Another structure of this formula, one from Alexandria in space group Cmmm, lies 5 meV per atom below the crystal."]}}